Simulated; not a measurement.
{"formula": "BaMgPt2Sn", "space_group": "I-4m2", "property": "plasma frequency and Fermi velocity", "method": {"name": "r²SCAN", "program": "The DFT code and BoltzTraP2 26.3.1", "known_error": "In our tests on 28 metals, its plasma frequencies missed the measured ones by 13% in the median and were mostly too high, most of all in the magnets Fe and FeSn, at 1.7 and 2.6 times the measured."}, "notes": ["BoltzTraP2 interpolated the bands from 161 irreducible k-points. The sums over the Fermi surface are at 300 K, without spin–orbit coupling. The plasma frequency is Drude's, unscreened. All electrons are taken to have one mean free path λ, which isn't calculated. Correlations that make electrons heavier are left out."], "values": {"plasma_frequency_eV": 4.74, "rms_fermi_velocity_1e5_m_per_s": 6.37, "resistivity_times_mean_free_path_1e-16_ohm_m2": 14.3, "lowest_plasma_frequency_eV": 3.88, "highest_plasma_frequency_eV": 5.11, "resistivity_times_mean_free_path_along_best_axis_1e-16_ohm_m2": 11.9, "resistivity_times_mean_free_path_along_worst_axis_1e-16_ohm_m2": 24.1}, "structure": {"cell": {"a": 4.469, "c": 11.712}, "sites": [["Ba", "2a", 0, 0, 0], ["Mg", "2c", 0, 0.5, 0.25], ["Pt", "4e", 0, 0, 0.3827], ["Sn", "2d", 0, 0.5, 0.75]], "relaxed_in": "r²SCAN", "starting_structure": "a calculated one from the Alexandria database"}, "ground_state": {"method": "r²SCAN", "program": "dft", "energy_above_hull_meV_per_atom": 95, "magnetic_order": "none"}, "notes_on_the_results": {"notes": ["The plasma frequency is 5.11 eV in the ab plane and 3.88 along c, with a root mean square of 4.74. On their own k-mesh, these sums have 0.49 states per eV and atom at the Fermi level.", "The resistivity times λ is 11.9 × 10⁻¹⁶ Ω m² in the ab plane and 24.1 along c, with a harmonic mean of 14.3."]}, "run_times": {"this_property": ["r²SCAN single point with band energies, 3 runs (5 atoms, 400 k-points): from 20 s (bands at 161 k-points) to 68 s (bands at 320 k-points) on 4 vCPUs (AMD EPYC), summing to 1.9 min.", "BoltzTraP2, band interpolation and Boltzmann transport, 2 runs (5 atoms, 4 bands): 6 s (87 irreducible k-points) and 6 s (161 irreducible k-points) on 4 vCPUs (AMD EPYC).", "Together these used 8.5 vCPU-minutes."]}}